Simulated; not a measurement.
{"formula": "HfZrTiNi4As4", "space_group": "Pm", "property": "relaxed structure and formation energy", "method": {"name": "r²SCAN", "program": "dft", "known_error": "On compounds other than oxides and halides in our tests, it missed measured formation enthalpies by 0.06 eV per atom and volumes by 1.6% on average. Its competing phases and elements may have used any of our builds. Put on one zero, their energies agreed within 0.13 meV per atom in nine of ten, but about one magnetic run in fifty ended in another state."}, "notes": ["A learned potential took the relaxation's first steps, and DFT finished it. No distortion of lower symmetry was looked for, except any that an order of spins or orbitals brings, so the crystal may be unstable against one.", "The values with spin–orbit coupling rest on a further run, with no atom moved. All the others leave it out.", "The hull is built from a list of measured and predicted phases of these elements, in the same method. Most of those were relaxed by a learned potential and then loosely by DFT, which in a few left the potential's cell as it was.", "In our tests the cohesive energies of 22 transition metals missed by 0.4 eV per atom on average, and a compound carries its elements' errors in proportion.", "The states at the Fermi level are averaged over about 0.1 eV.", "A label such as Ni1 counts that element's sites, in the structure's order.", "Our list of phases has no other structure of this formula, so none was compared."], "structure": {"cell": {"a": 6.352, "b": 3.773, "c": 7.128, "beta": 90.2}, "sites": [["Hf", "1a", 0, 0, 0], ["Zr", "1b", 0.4627, 0.5, 0.51], ["Ti", "1b", 0.9515, 0.5, 0.3734], ["Ni", "1a", 0.1194, 0, 0.6298], ["Ni", "1a", 0.6282, 0, 0.2459], ["Ni", "1b", 0.3333, 0.5, 0.1338], ["Ni", "1b", 0.864, 0.5, 0.7468], ["As", "1a", 0.2378, 0, 0.3137], ["As", "1a", 0.7508, 0, 0.5757], ["As", "1b", 0.2429, 0.5, 0.8166], ["As", "1b", 0.7061, 0.5, 0.0626]], "relaxed_in": "r²SCAN", "before_relaxation": {"source": "a calculated one from the Open Quantum Materials Database", "space_group": "Pm", "cell": {"a": 6.344, "b": 3.787, "c": 7.201, "beta": 90.04}, "sites": [["Hf", "1a", 0, 0, 0], ["Zr", "1b", 0.4584, 0.5, 0.5064], ["Ti", "1b", 0.9469, 0.5, 0.3739], ["Ni", "1a", 0.117, 0, 0.6303], ["Ni", "1a", 0.6287, 0, 0.247], ["Ni", "1b", 0.3303, 0.5, 0.132], ["Ni", "1b", 0.8611, 0.5, 0.7489], ["As", "1a", 0.2325, 0, 0.3136], ["As", "1a", 0.7458, 0, 0.5781], ["As", "1b", 0.2451, 0.5, 0.8157], ["As", "1b", 0.7051, 0.5, 0.0637]]}}, "values": {"formation_energy_eV_per_atom": -0.796, "energy_above_hull_meV_per_atom": 23, "cohesive_energy_eV_per_atom": 5.05, "band_gap_eV": 0.0, "states_at_fermi_level_per_eV_per_atom": 0.23, "unenhanced_sommerfeld_coefficient_mJ_per_K2_per_mol_of_atoms": 0.54, "density_g_per_cm3": 8.28, "volume_Å3_per_atom": 15.53, "magnetic_order": "none", "formation_energy_with_spin_orbit_eV_per_atom": -0.796, "band_gap_with_spin_orbit_eV": 0.0, "states_at_fermi_level_with_spin_orbit_per_eV_per_atom": 0.23, "dimensions_of_bonding": 3, "is_polar": true, "nearest_neighbours_Å": {"Ni–As": 2.33, "Zr–As": 2.6, "Ti–As": 2.66, "Hf–As": 2.69}, "neighbours": {"Hf": "5 As (3 at 2.69 and 2 at 2.77 Å), 6 Ni (3 at 2.75, 1 at 2.95 and 2 at 2.99 Å) and 2 Ti at 3.28 Å [1 more As at 3.41 Å]", "Zr": "5 As (1 at 2.60, 2 at 2.67 and 2 at 2.75 Å), 6 Ni at 2.80 to 3.05 Å and 2 Ti at 3.26 and 3.39 Å [1 more As at 3.55 Å]", "Ti": "5 As (2 at 2.66 and 3 at 2.70 Å), 6 Ni at 2.72 to 2.97 Å, 2 Zr at 3.26 and 3.39 Å and 2 Hf at 3.28 Å", "Ni1 and Ni2": "4 As at 2.35 to 2.53 Å, 2 Ni at 2.63 to 2.77 Å, 1 Hf at 2.75 to 2.95 Å, 2 Ti at 2.83 to 2.93 Å and 2 Zr at 2.87 to 3.01 Å [NiAs₄ tetrahedron, angles 97 to 118°]", "Ni3": "4 As (1 at 2.33, 2 at 2.36 and 1 at 2.42 Å), 2 Ni at 2.77 Å, 1 Zr at 2.80 Å, 1 Ti at 2.97 Å and 2 Hf at 2.99 Å [NiAs₄ tetrahedron, angles 92 to 118°]", "Ni4": "4 As (2 at 2.36, 1 at 2.46 and 1 at 2.47 Å), 2 Ni at 2.63 Å, 1 Ti at 2.72 Å, 2 Hf at 2.75 Å and 1 Zr at 3.05 Å [NiAs₄ tetrahedron, angles 103 to 114°]", "As1": "4 Ni (2 at 2.36, 1 at 2.38 and 1 at 2.53 Å), 2 Ti at 2.66 Å, 1 Hf at 2.69 Å and 2 Zr at 2.75 Å", "As2": "4 Ni (2 at 2.36, 1 at 2.37 and 1 at 2.47 Å), 2 Zr at 2.67 Å and 2 Ti at 2.70 Å", "As3": "4 Ni (1 at 2.33, 2 at 2.44 and 1 at 2.46 Å), 1 Zr at 2.60 Å and 2 Hf at 2.77 Å", "As4": "4 Ni (2 at 2.35, 1 at 2.42 and 1 at 2.47 Å), 2 Hf at 2.69 Å and 1 Ti at 2.70 Å"}, "shortest_distances_of_other_pairs_Å": {"Hf–Hf": 3.77, "Zr–Zr": 3.77, "Ti–Ti": 3.77}, "lowest_mixture_of_other_formulas": [{"formula": "Hf2TiNi4As4", "space_group": "Pm", "share_of_atoms": 0.5, "formation_energy_eV_per_atom": -0.787, "structure_is_from": "OQMD"}, {"formula": "Zr2Ni3As3", "space_group": "Pnma", "share_of_atoms": 0.364, "formation_energy_eV_per_atom": -0.861, "structure_is_from": "OQMD"}, {"formula": "TiNiAs", "space_group": "Pnma", "share_of_atoms": 0.136, "formation_energy_eV_per_atom": -0.826, "structure_is_from": "the Materials Project"}], "energy_above_that_mixture_meV_per_atom": 23}, "notes_on_the_results": {"notes": ["Through its 5 As, Hf shares edges with 2 Hf, 2 Ti and 6 Ni, and corners with 4 Zr and 8 Ni. Through its 5 As, Zr shares edges with 2 Zr, 2 Ti and 6 Ni, and corners with 4 Hf, 4 Ti and 8 Ni. Through its 5 As, Ti shares edges with 2 Hf, 2 Zr, 2 Ti and 6 Ni, and corners with 4 Zr and 8 Ni. Through its 4 As, each Ni shares edges with 1 to 2 Hf, 1 to 2 Zr, 1 to 2 Ti and 2 Ni, and corners with 0 to 3 Hf, 0 to 3 Zr, 0 to 3 Ti and 8 Ni (Ni–As–Ni 101 to 127°).", "The formation energy is relative to hcp Hf, ω-Zr (lower in r²SCAN than its usual form), ω-Ti (lower in r²SCAN than its usual form), ferromagnetic fcc Ni and black As (not its usual form).", "No lower state came from starting with parallel or opposed spins.", "It has no gap, as the valence and conduction bands overlap, by at least 0.38 eV.", "With spin–orbit coupling it has no gap, as the valence and conduction bands overlap by at least 0.36 eV. Without it there is none, as they overlap by at least 0.38 eV. The two overlaps come from different k-points, so a change in them needn't all be the coupling's."]}, "run_times": {"relaxation_and_ground_state": ["The learned potential PET-OMat, first guess at the structure, which DFT may not use (11 atoms): 10 s on 4 vCPUs (Intel Xeon).", "r²SCAN single point, 4 runs (11 atoms): from 14 s (180 k-points, light settings) to 43 s (48 k-points, spin-polarised) on 4 vCPUs (AMD EPYC), summing to 88 s.", "r²SCAN single point, 8 runs: from 15 s (11 atoms, 192 k-points, spin-polarised, light settings) to 39 s (22 atoms, 96 k-points, spin-polarised, light settings) on 16 vCPUs (AMD EPYC), summing to 3.5 min.", "r²SCAN relaxation (11 atoms, 216 k-points, 6 steps): 23 s on 16 vCPUs (AMD EPYC).", "r²SCAN single point with band energies, 3 runs (11 atoms, 252 k-points): from 15 s (bands at 34 k-points) to 69 s (bands at 1,233 k-points) on 16 vCPUs (AMD EPYC), summing to 2.0 min.", "r²SCAN single point with band energies (11 atoms, 252 k-points, bands at 20 k-points): 33 s on 4 vCPUs (AMD EPYC).", "r²SCAN single point with density of states (11 atoms, 96 k-points, 768-point k-mesh for the density of states): 18 s on 16 vCPUs (AMD EPYC).", "r²SCAN+SOC single point with density of states (11 atoms, 96 k-points, 768-point k-mesh for the density of states): 71 s on 16 vCPUs (AMD EPYC).", "r²SCAN+SOC single point with band energies (11 atoms, 96 k-points, bands at 14 k-points): 30 s on 16 vCPUs (AMD EPYC).", "Together these used 2.2 vCPU-hours."]}}